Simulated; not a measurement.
{"step": "RuCl4* → RuCl3* + Cl*", "covered_by": "H*, 12 in the cell, or 12.3 a nm²", "face": "CsCl-type RuSi(110)", "about": "Part of a network of reactions for the thermal atomic layer deposition of RuSi on itself. The slab was cut from the crystal at rev-vdW-DF2's lattice (a = 2.931 Å), and is 6.3 Å thick, with its lowest 50% of atoms held and Ru and Si outermost. In rev-vdW-DF2 it had the lowest surface energy of 8 endings of 5 low-index faces that aren't polar, each in its smallest cell, at chemical potentials midway between those of the film's equilibria with its two neighbouring solids. In rev-vdW-DF2's tests of this slab with Cl, CO and an adatom, a finer k-mesh than the energies' moved an energy of adsorption by up to 0.03 eV (1.5%), a wider cell (where the site was the same) by 0.02 eV (1.1%), and more held layers by 0.04 eV (2.2%), where the percentages are of those energies' mean size. The film is taken to be this form of the crystal, though it may grow in another, or be amorphous.", "method": "Plane-wave PAW DFT in our DFT code. rev-vdW-DF2 made the structures and vibrations, from starts that learned potentials proposed, and r²SCAN+rVV10, optB88-vdW and RPBE are single points on those structures. optB88-vdW is close kin to rev-vdW-DF2, so their agreement shows little. RPBE has no dispersion, so it binds large fragments too weakly, to the slab and to each other. A star marks what is adsorbed. Energies are electronic, with no zero-point energy unless they say so. PET-MAD ran with D3 dispersion. The slab is Ru32Si32, with its lowest 32 atoms held, in a cell of 0.97 nm² by 25 Å, with a dipole correction. Its k-mesh is 2×2 shifted for structures and 3×3 for energies, which are extrapolated from a Gaussian smearing of 0.2 eV. Each energy had a search for lower electronic states. rev-vdW-DF2's also tested for a magnet, and the other methods have spin only where it found one. In a bond or a structure the slab's atoms are marked (s) and the layer's (l), and z is from the slab's highest atom under the layer alone. Atoms count as bonded within 1.22 times the sum of their covalent radii plus 0.1 Å, and hollows of different stacking aren't told apart. Wavenumbers are with the slab held still, so by the reduced mass the stretch of a bond to one of its atoms is too low, by up to about half where that atom is much the lighter. The layer is held still too, so the stretch of a heavy atom's bond to one of its light atoms can be several times too low. The layer's copies are spectators, and whatever the equation names is added to them. Every structure has that same count, which stay whole on the slab but are arranged anew, and its energy is taken against the layer alone, as its own search arranged it, which needn't be the lowest way. What is added can squeeze the spectators into the rest of a small cell, which can cost more than on a wide face at this coverage. Only a metal atom that is added, bare or in a complex, may bond to spectators, and not if one of its ligands is their like. Any other bond to one counts as another species, and so as another step. Whether such a layer would form, or last at a process's temperature, isn't tested here. Each reactant and product is at its lowest found, in a cell of its own with the whole layer. But RuCl4* was sought by landing the free molecule, so a lower form may lie behind a barrier. A path may pass through such a form, and the values still count from the given one.", "the_layer_alone_in_rev-vdW-DF2": {"copies_by_their_bonds": {"H to 1 Ru": 12}}, "search": "The learned potential PET-MAD began 18 scans and 40 guesses with the bonds half made, tried tops in 96 further arrangements of the spectators, and refined the lowest. DFT tried 3 of its lowest paths, and a lower one may exist. Moves between sites, of the spectators too, are taken to be faster than the step.", "known_errors": ["Against 15 barriers of small molecules on Ru, Rh, Ir and NiAl, derived from measurements (three are those of functionals that match molecular beams, one of them RPBE), the mean absolute error was 0.41 eV (46% of the mean size) in rev-vdW-DF2, 0.50 (55%) in r²SCAN+rVV10, 0.35 (39%) in optB88-vdW and 0.16 (18%) in RPBE. On average rev-vdW-DF2 put the 7 from the gas 0.56 eV (77%) too low, the 5 splittings on the surface 0.29 eV (31%) too low and the 3 recombinations 0.28 eV (22%) too high. In rev-vdW-DF2, 29 differences between them of over 0.2 eV (0.87 on average) were 58% off, and 86% had the right sign. So rev-vdW-DF2 missed our pass mark (0.2 eV and 25%, with differences under 50% off and 85% right in sign). RPBE met it. Trends between faces are barely tested. No measured case had a halogen, a precursor or a large ligand, or was on Mo or a silicide.", "In all 26 whole reactions that were checked against tabulated enthalpies (of metal halides, carbonyls and RuO₄), all four methods put the way from the gaseous precursor to the film too far uphill, by a mean 1.6 to 1.9 eV a molecule (47% to 57% of the mean size). Their spread doesn't show this error, and how it's shared among the steps is unknown.", "That check is of clean faces. Among spectators only two values were checked, water's binding among O on Ru and CO's barrier to burning among O on Rh (with 0.44 of a layer, against the measured 0.5), and the mean absolute error was 0.18 eV (20% of the mean size) in rev-vdW-DF2, 0.33 (37%) in r²SCAN+rVV10, 0.18 (21%) in optB88-vdW and 0.27 (30%) in RPBE. These are too few for a pass.", "A lower arrangement may exist. A fragment that is no step's reactant has seldom had such a start.", "Of 161 random states and tops on covered faces, a search twice as long from another seed found one lower by over 0.1 eV for 29 (18%), by 1.12 eV at most, and only a higher one for 25. It found one for 1 of the 2 that had none.", "In 14 random cases with no spin in the narrower cells, VASP's r²SCAN+rVV10 gave the saddles' heights over their two ends within 0.008 eV of this program's on average (1.0% of their mean size), and 0.04 eV at worst."], "outcome": "The top is a saddle that was converged on DFT's forces, with a negative curvature along its mode. DFT relaxations from its two sides gave the structures before and after it. Those could stop at 0.05 eV/Å, so either may be a shelf and no true minimum.", "top_above_the_reactants_eV": {"covered": {"rev-vdW-DF2": 0.09, "r²SCAN+rVV10": 0.17}, "clean": {"rev-vdW-DF2": 0.36, "r²SCAN+rVV10": 0.35, "optB88-vdW": 0.39, "RPBE": 0.33}}, "top_above_the_free_molecule_eV": {"covered": {"rev-vdW-DF2": -1.91, "r²SCAN+rVV10": -1.97, "optB88-vdW": -1.71, "RPBE": -0.02, "range": "1.95 eV, 139% of their mean size (0.26 eV without RPBE)", "signs": "too near zero to tell"}, "clean": {"rev-vdW-DF2": -3.98, "r²SCAN+rVV10": -4.25, "optB88-vdW": -3.88, "RPBE": -2.01}}, "rise_of_the_top_from_the_clean_face_eV": {"rev-vdW-DF2": 2.07, "r²SCAN+rVV10": 2.28, "optB88-vdW": 2.16, "RPBE": 1.99, "range": "0.29 eV, 14% of their mean size (0.21 eV without RPBE)", "signs": "agree"}, "entrance": "PET-MAD pressed the molecule through the layer onto the slab and lifted it off in several ways, and DFT relaxed only the highest point of the lowest one or two, with the height of its centre held and springs that keep its bonds from stretching far, which can raise it. A point whose layer then moved by over 0.8 Å is passed over, so the easiest way in may be lower. It lay 3.2 Å from the slab, and at 0.93 eV against the free molecule in rev-vdW-DF2. It was still 1.5 Å above the layer there, so that energy probably comes from bending the molecule or rearranging the layer, which weren't told apart. It may be a real cost of getting ready to bind, or may be the search's.", "rates": {"about": "By transition-state theory, at kT/h over the highest in free energy of the top and the two sides, with no tunnelling, diffusion or count of equivalent paths. Where two fragments meet, a constant is per site, and is to be multiplied by both coverages. The adsorbate's atoms vibrate harmonically on a rigid slab, with imaginary modes and those under 50 cm⁻¹ raised to that, which understates the entropy of what is loosely bound. They leave out the layer's own vibrations and the entropy of its arrangements. The products apart have no energy here, so no rise to them is counted.", "°C": [200, 300, 400], "forward": {"rev-vdW-DF2_zero_point_change_to_the_top_eV": -0.01, "rev-vdW-DF2_prefactor_over_the_top_at_300_°C_per_s": "5.0e+12", "log10_rate_constant_per_s": {"rev-vdW-DF2": [11.8, 12.0, 12.1], "r²SCAN+rVV10": [10.9, 11.3, 11.5], "optB88-vdW": [7.4, 8.3, 9.0], "RPBE": [13.0, 13.1, 13.1], "range": [5.6, 4.8, 4.1], "range_without_RPBE": [4.4, 3.7, 3.1]}}, "from_the_gas": {"about": "Of an ideal gas that is trapped at every collision, and then either leaves or takes this step, on 15 sites a nm². It assumes a free way to where the path begins, which may be a ready hole in the layer, so the real chance may be orders of magnitude lower.", "collisions_per_site_and_s_at_10_Pa": [5200.0, 4700.0, 4300.0], "log10_chance_per_collision_if_the_way_in_is_free": {"rev-vdW-DF2": [0.0, 0.0, 0.0], "r²SCAN+rVV10": [0.0, 0.0, 0.0], "optB88-vdW": [0.0, 0.0, 0.0], "RPBE": [-7.8, -7.3, -6.9], "range": [7.8, 7.3, 6.9], "range_without_RPBE": [0.0, 0.0, 0.0]}}}, "in_rev-vdW-DF2": {"apart": {"RuCl4*": "Ru to 2 Ru and 1 Si; Cl to 1 Ru (×4)"}, "along_the_path": {"before": {"eV_against_the_top_on_the_structures_mesh": -0.2, "parting_Ru1–Cl2_Å": 2.67, "bonded": "Ru to 2 Ru and 1 Si; Cl to 1 Ru (×2); Cl to 1 Ru and 1 Si; Ru to a spectator's H"}, "top": {"eV_against_the_top_on_the_structures_mesh": 0.0, "parting_Ru1–Cl2_Å": 4.09, "bonded": "Ru to 2 Ru and 1 Si; Cl to 1 Ru and 1 Si (×2); Cl to 1 Ru; Ru to a spectator's H"}, "after": {"eV_against_the_top_on_the_structures_mesh": -0.03, "parting_Ru1–Cl2_Å": 4.22, "bonded": "Ru to 2 Ru and 1 Si; Cl to 1 Ru and 1 Si (×2); Cl to 1 Ru; Ru to a spectator's H"}}, "at_the_top": {"bonds_to_the_slab_Å": {"Ru1–Si(s)": [2.29], "Ru1–Ru(s)": [2.87, 2.88], "Cl2–Ru(s)": [2.51], "Cl2–Si(s)": [2.68], "Cl4–Si(s)": [2.51], "Cl4–Ru(s)": [2.61], "Cl5–Ru(s)": [2.46]}, "own_bonds_Å": {"Ru1–Cl3": 2.29, "Ru1–Cl4": 2.39, "Ru1–Cl5": 2.32}, "bader_charge_e": -1.46, "bader_charges_e": {"Ru1": 0.34, "Cl2": -0.5, "Cl3": -0.44, "Cl4": -0.44, "Cl5": -0.41}, "work_function_eV": {"the_layer_alone": 5.13, "with_it": 5.81}, "wavenumbers_cm-1": "28 63 72 108 117 129 138 174 200 202 221 223 271 312 354", "to_the_nearest_spectators_Å": ["Ru1–H(l) 1.69", "Cl2–H(l) 2.55", "Cl4–H(l) 2.72"], "structure_Å": "Ru1 0.00 0.00 2.06; Cl2 3.85 -1.37 2.19; Cl3 1.00 -0.01 4.11; Cl4 0.36 -2.36 2.09; Cl5 -0.63 2.21 2.34; Si(s) 0.91 -0.41 -0.01; Ru(s) -0.13 1.94 -0.05; Ru(s) -1.81 -0.40 -0.15; Si(s) 4.17 -2.83 -0.04; Ru(s) 3.36 -0.48 -0.11; Si(s) -0.89 -2.84 -0.03; Ru(s) 1.70 -2.94 -0.07; H(l) -1.61 -0.31 1.67; H(l) 6.16 -2.10 1.38; H(l) -0.74 -4.72 1.28"}}, "notes": ["Each method takes the free molecule at its own lowest spin, with 0 unpaired electrons in rev-vdW-DF2, but 4 in r²SCAN+rVV10. On the surface they all began from rev-vdW-DF2's spin, so one that favours another may bind it too weakly, by up to several tenths of an eV.", "Where a top lies below the reactants or the products, the barrier is only the rise to the higher of those.", "In RPBE the reactant lies above the free molecule at this structure, so barriers and rates from that state mean little there."], "doubts": ["Some of these results are doubtful; see the notes after them."], "notes_on_the_results": {"doubts": ["RuCl4*, with the layer, moves an atom of the slab by about 1.3 Å, so it doesn't simply lie on the face as that was cut.", "On a rigid slab the saddle has no imaginary mode, so its lowest one is left out of the rates."]}, "run_times": ["a search for a fragment's layers with the learned potential PET-MAD (87 atoms): 1,477 s on 16 vCPUs (AMD EPYC).", "anneals by molecular dynamics, and relaxations with a learned potential, and not DFT (76 atoms): 94 s on one shared H100.", "relaxations with a learned potential, and not DFT (76 atoms): 1 s on one shared H100.", "rev-vdW-DF2 relaxation of a slab in our DFT code, 5 runs (76 atoms): 40 to 86 s each on 16 vCPUs (AMD EPYC).", "rev-vdW-DF2 single point on a slab in our DFT code, with a search for lower electronic states, 4 runs (76 to 81 atoms): 39 to 343 s each on 16 vCPUs (AMD EPYC).", "a search for a fragment's poses with the learned potential PET-MAD (69 atoms): 687 s on 16 vCPUs (AMD EPYC).", "a search for a step's saddles with the learned potential PET-MAD, 2 runs (69 to 81 atoms): 426 to 1,661 s each on 16 vCPUs (AMD EPYC).", "a search for a fragment's poses among spectators with the learned potential PET-MAD (81 atoms): 472 s on 16 vCPUs (Intel Xeon).", "rev-vdW-DF2 search for a saddle and its ends in our DFT code, with the learned potential PET-MAD choosing the steps (81 atoms): 656 s on 16 vCPUs (AMD EPYC).", "r²SCAN+rVV10 single point on a slab in our DFT code, with a search for lower electronic states, 2 runs (76 to 81 atoms): 75 to 398 s each on 16 vCPUs (AMD EPYC, Intel Xeon).", "optB88-vdW single point on a slab in our DFT code, with a search for lower electronic states, 2 runs (76 to 81 atoms): 36 to 47 s each on 16 vCPUs (AMD EPYC).", "RPBE single point on a slab in our DFT code, with a search for lower electronic states, 2 runs (76 to 81 atoms): 24 to 82 s each on 16 vCPUs (AMD EPYC, Intel Xeon).", "rev-vdW-DF2 force constants of an adsorbate by finite differences in our DFT code (81 atoms): 292 s on 16 vCPUs (AMD EPYC)."]}